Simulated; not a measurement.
{"formula": "Fe2NiAl4", "space_group": "I4/mmm", "property": "optical response and colour of a metal", "method": {"name": "r²SCAN", "program": "dft", "known_error": "In our tests on 21 metals, its reflectance near 633 nm missed the measured one by 4 percentage points in the median, but by 19 to 28 in copper, TiN and AuAl₂, and in an earlier test by 38 in VN."}, "notes": ["The spectrum is that of independent particles, without local fields or spin–orbit coupling. The free electrons' damping isn't calculated, but taken as 0.1 eV. The transitions between bands are smeared by 0.1 eV, and their lifetimes, which would smooth peaks and dips, are left out.", "A reflectance is a flat surface's at normal incidence, and the colour is that of its mirror reflection in daylight. They and ε are means over polarisations. The film is free-standing and has that mean ε, and the sunlight is AM1.5G. The sphere is far smaller than the wavelength, and a value for a range is a mean over photon energy.", "These are the figures of the magnetic order that is given, and can change much with that order. The plasma energy and colour can be far off if the moments are false.", "The lowest plasmon is taken as the first energy at which ε₁ rises through zero with an ε₂ under 2, or under 5 if that zero is sharp. The strongest peak of energy loss can lie far higher. Over 8 eV ε₁ often grazes zero, so the plasmon can be many eV wide, and another zero could have counted. Its energy hasn't been tested against measurement.", "The remaining notes are on the crystal's structure and ground state.", "r²SCAN puts the magnetic metals Cr, Fe and Co too low in energy beside many of their compounds, so one that has been made can seem unstable, most of all where that element is among its competing phases.", "r²SCAN can give a metal moments that are too large, or that the real one lacks, and can choose the wrong order."], "structure": {"cell": {"a": 5.767, "c": 5.691}, "sites": [["Fe", "4c", 0, 0.5, 0], ["Ni", "2a", 0, 0, 0], ["Al", "8f", 0.25, 0.25, 0.25]], "relaxed_in": "r²SCAN", "starting_structure": "a calculated one from the Alexandria database"}, "values": {"unscreened_plasma_energy_of_free_electrons_eV": 1.9, "least_unscreened_plasma_energy_over_polarisations_eV": 1.79, "polarisation_of_plasmon_and_onset": "along c", "lowest_plasmon_eV": 17.87, "interband_onset_eV": null, "reflectance_percent": {"450 nm": 49, "550 nm": 56, "633 nm": 62, "650 nm": 62}, "permittivity_at_633_nm": {"ε1": -7.0, "ε2": 21}, "interband_ε2": {"0.5 eV": 35, "0.75 eV": 42, "1 eV": 51, "1.25 eV": 53, "1.5 eV": 37, "2 eV": 20, "3 eV": 12, "5 eV": 8.6}, "plasmonic_quality_−ε1/ε2_at_633_nm": 0.33, "colour_CIELAB": {"L*": 80, "a*": 2, "b*": 7, "C*": 8}, "sunlight_absorbed_by_an_opaque_piece_percent": 40, "daylight_through_a_10_nm_film_percent": 26, "width_of_hyperbolic_range_eV": 0.0, "absorption_of_a_small_sphere_in_water_um2_per_um3": {"400 to 700 nm": 18, "700 to 1350 nm": 3.4}, "mean_interband_ε2_from_800_to_2500_nm": 45}, "ground_state": {"method": "r²SCAN", "program": "dft", "energy_above_hull_meV_per_atom": 77, "magnetic_order": "antiferromagnetic"}, "notes_on_the_results": {"notes": ["The free electrons' plasma energy is 1.90 eV (1.8 across c and 2.1 along c). The plasmon is given for light polarised along c, where the crystal conducts best. That polarisation's ε₁ first rises through zero at 0.28 eV, but with an ε₂ of 53 that is too damped to count as a plasmon. The lowest zero that is sharp, or has little loss, is the plasmon at 17.87 eV.", "Up to 8 eV, the mean ε₂ of the transitions between bands has local peaks of 57 at 1.1 eV and 11 at 5.4 eV. For light polarised along c, the ε₂ of the transitions between bands is already over 1 at 0.3 eV, the lowest energy that is looked at, so no onset is given. A clear window, in which it stays under 1 just above the plasmon, is looked for only where the plasmon lies under 5 eV.", "At 633 nm, depending on the polarisation, it reflects 63% across c and 60% along c, a contrast of 3 points.", "Between 0.5 and 5 eV, a small sphere of it in water absorbs with its most prominent peak at 3.68 eV, where its cross-section for each volume is 46 μm² per μm³ and ε is −1.4 + 7.5i for the polarisation that absorbs most. The sphere's plasmon needs ε₁ near −3.5 and a small ε₂.", "From 3.60 eV to 3.79 eV, ε₁ is negative for one polarisation and positive for another, and that is the widest of several such stretches. But to count as hyperbolic it has to be larger in size than ε₂ in both, and no such range is 0.05 eV wide. Within that stretch it comes nearest at 3.68 eV, where ε is −1.4 + 7.5i across c and 1.2 + 6.6i along c."]}, "run_times": {"this_property": ["r²SCAN single point with independent-particle optics (7 atoms, 864 k-points, 79 bands, k·p interpolation between the k-points, spin-polarised): 36 s on 16 vCPUs (AMD EPYC)."]}}